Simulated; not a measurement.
{"formula": "C14H21NO3", "space_group": "P2_1", "property": "band gap", "method": {"name": "HSE06, without phonons or spin–orbit coupling, but for the values that name the coupling", "program": "dft", "known_error": "In our tests on crystals of molecules or rare-gas atoms, HSE06's gap was 2 to 4.6 eV narrower than our G₀W₀'s and 3.8 narrower than one measured band gap, though 0.3 above one edge of absorption."}, "notes": ["Coordinates of k are in the reciprocal axes of the conventional cell."], "structure": {"cell": {"a": 8.664, "b": 6.531, "c": 11.333, "beta": 104.48}, "sites": [["C", "2a", 0.0066, 0, 0.3341], ["C", "2a", 0.0295, 0.6175, 0.3259], ["C", "2a", 0.06, 0.2964, 0.6354], ["C", "2a", 0.1853, 0.0153, 0.3926], ["C", "2a", 0.1789, 0.3021, 0.101], ["C", "2a", 0.2087, 0.6316, 0.3822], ["C", "2a", 0.2252, 0.8003, 0.9725], ["C", "2a", 0.2492, 0.5919, 0.9993], ["C", "2a", 0.272, 0.837, 0.3512], ["C", "2a", 0.2852, 0.8873, 0.8824], ["C", "2a", 0.3372, 0.4736, 0.9371], ["C", "2a", 0.3696, 0.7701, 0.8164], ["C", "2a", 0.3953, 0.5636, 0.8458], ["C", "2a", 0.4299, 0.8686, 0.7174], ["H", "2a", -0.0156, 0.0137, 0.2347], ["H", "2a", 0.0168, 0.9717, 0.65], ["H", "2a", 0.0086, 0.6182, 0.2264], ["H", "2a", 0.0568, 0.6276, 0.6367], ["H", "2a", 0.0478, 0.2892, 0.5368], ["H", "2a", 0.1096, 0.2748, 0.1673], ["H", "2a", 0.1202, 0.2284, 0.0146], ["H", "2a", 0.1872, 0.2842, 0.6791], ["H", "2a", 0.1561, 0.8887, 0.0221], ["H", "2a", 0.2073, 0.0099, 0.4923], ["H", "2a", 0.2332, 0.6183, 0.4818], ["H", "2a", 0.2344, 0.1601, 0.3699], ["H", "2a", 0.2726, 0.5078, 0.3498], ["H", "2a", 0.2572, 0.8451, 0.2523], ["H", "2a", 0.2663, 0.0478, 0.8596], ["H", "2a", 0.2991, 0.2406, 0.1348], ["H", "2a", 0.3627, 0.3142, 0.9594], ["H", "2a", 0.4625, 0.4693, 0.7977], ["H", "2a", 0.4697, 0.8347, 0.5022], ["H", "2a", 0.489, 0.991, 0.3856], ["H", "2a", 0.5047, 0.7316, 0.3728], ["O", "2a", 0.1808, 0.5185, 0.0859], ["O", "2a", 0.4199, 0.0598, 0.7074], ["O", "2a", 0.4876, 0.753, 0.6486], ["N", "2a", 0.447, 0.8507, 0.4073]], "relaxed_in": "r²SCAN+rVV10", "starting_structure": "a measured one from the Crystallography Open Database"}, "values": {"band_gap_eV": 4.59, "gap_type": "indirect, but nearly direct", "valence_top_at": "Γ", "conduction_bottom_at": "zone-boundary point k = (0, 0, 0.5)", "least_direct_gap_eV": 4.6, "least_direct_gap_at": "zone-boundary point k = (0, 0, 0.5)", "band_gap_with_spin_orbit_eV": 4.59}, "ground_state": {"method": "r²SCAN+rVV10", "program": "dft", "energy_above_hull_meV_per_atom": 109, "band_gap_eV": 3.79, "magnetic_order": "none"}, "notes_on_the_results": {"notes": ["At their nearest, the two edges' k-points lie 0.29 Å⁻¹ apart.", "Spin–orbit coupling doesn't change the gap in r²SCAN on this structure, and so is taken not to change HSE06's.", "The remaining notes are on the crystal's structure and ground state.", "Its volume ends 8% smaller than in the measured structure from which it began. The calculation leaves out thermal and zero-point expansion."]}, "run_times": {"this_property": ["HSE06 single point with band energies (78 atoms, 12 k-points, bands at 6 k-points): 70 s on 16 vCPUs (Intel Xeon).", "r²SCAN single point, 2 runs (78 atoms): 10 s (18 k-points) and 46 s (72 k-points) on 16 vCPUs (Intel Xeon).", "r²SCAN single point with band energies, 2 runs (78 atoms, 18 k-points): 49 s (bands at 21 k-points) and 73 s (bands at 56 k-points) on 16 vCPUs (Intel Xeon).", "r²SCAN+SOC single point with band energies (78 atoms, 18 k-points, with a search for the band edges over many further k-points): 3.5 min on 16 vCPUs (Intel Xeon).", "Together these used 2.0 vCPU-hours.", "Of these, the runs added for a study of the band edges with spin–orbit coupling (methods run: r²SCAN, r²SCAN+SOC) used 1.7 vCPU-hours.", "A calculation may also rest on runs that weren't added for it."]}}